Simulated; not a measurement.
{"formula": "La2AuZn3Al4", "space_group": "P-4m2", "property": "optical response and colour of a metal", "method": {"name": "r²SCAN", "program": "dft", "known_error": "In our tests on 21 metals, its reflectance near 633 nm missed the measured one by 4 percentage points in the median, but by 19 to 28 in copper, TiN and AuAl₂, and in an earlier test by 38 in VN."}, "notes": ["The spectrum is that of independent particles, without local fields or spin–orbit coupling. The free electrons' damping isn't calculated, but taken as 0.1 eV. The transitions between bands are smeared by 0.1 eV, and their lifetimes, which would smooth peaks and dips, are left out.", "A reflectance is a flat surface's at normal incidence, and the colour is that of its mirror reflection in daylight. They and ε are means over polarisations. The film is free-standing and has that mean ε, and the sunlight is AM1.5G. The sphere is far smaller than the wavelength, and a value for a range is a mean over photon energy.", "r²SCAN misplaces the f levels of La, so the transitions from or to them are unreliable.", "The lowest plasmon is taken as the first energy at which ε₁ rises through zero with an ε₂ under 2, or under 5 if that zero is sharp. The strongest peak of energy loss can lie far higher. Over 8 eV ε₁ often grazes zero, so the plasmon can be many eV wide, and another zero could have counted. Its energy hasn't been tested against measurement."], "structure": {"cell": {"a": 4.331, "c": 10.725}, "sites": [["La", "2g", 0, 0.5, 0.2503], ["Au", "1a", 0, 0, 0], ["Zn", "1b", 0.5, 0.5, 0], ["Zn", "2g", 0, 0.5, 0.6352], ["Al", "1c", 0.5, 0.5, 0.5], ["Al", "1d", 0, 0, 0.5], ["Al", "2g", 0, 0.5, 0.8708]], "relaxed_in": "r²SCAN", "starting_structure": "a calculated one from the Alexandria database"}, "values": {"unscreened_plasma_energy_of_free_electrons_eV": 4.59, "least_unscreened_plasma_energy_over_polarisations_eV": 4.12, "polarisation_of_plasmon_and_onset": "across c", "lowest_plasmon_eV": 13.04, "interband_onset_eV": null, "reflectance_percent": {"450 nm": 54, "550 nm": 57, "633 nm": 58, "650 nm": 57}, "permittivity_at_633_nm": {"ε1": -0.93, "ε2": 26}, "interband_ε2": {"0.5 eV": 41, "0.75 eV": 31, "1 eV": 25, "1.25 eV": 26, "1.5 eV": 25, "2 eV": 25, "3 eV": 15, "5 eV": 8.0}, "plasmonic_quality_−ε1/ε2_at_633_nm": 0.04, "colour_CIELAB": {"L*": 80, "a*": 0, "b*": 2, "C*": 2}, "sunlight_absorbed_by_an_opaque_piece_percent": 40, "daylight_through_a_10_nm_film_percent": 20, "width_of_hyperbolic_range_eV": 0.0, "absorption_of_a_small_sphere_in_water_um2_per_um3": {"400 to 700 nm": 14, "700 to 1350 nm": 5.6}, "mean_interband_ε2_from_800_to_2500_nm": 28}, "ground_state": {"method": "r²SCAN", "program": "dft", "energy_above_hull_meV_per_atom": 32, "magnetic_order": "none"}, "notes_on_the_results": {"notes": ["The free electrons' plasma energy is 4.59 eV (4.8 across c and 4.1 along c). The plasmon is given for light polarised across c, where the crystal conducts best. That polarisation's ε₁ first rises through zero at 1.03 eV, but with an ε₂ of 27 that is too damped to count as a plasmon. The lowest zero that is sharp, or has little loss, is the plasmon at 13.04 eV.", "For light polarised across c, the ε₂ of the transitions between bands is already over 1 at 0.3 eV, the lowest energy that is looked at, so no onset is given. A clear window, in which it stays under 1 just above the plasmon, is looked for only where the plasmon lies under 5 eV.", "At 633 nm, depending on the polarisation, it reflects 61% across c and 51% along c, a contrast of 9 points by the unrounded values.", "The absorption of a small sphere of it in water has no strong, clear peak between 0.5 and 5 eV, but rises to 65 μm² per μm³ by 5 eV. The sphere's plasmon needs ε₁ near −3.5 and a small ε₂.", "From 1.04 eV to 1.92 eV, ε₁ is negative for one polarisation and positive for another, and that is the widest of several such stretches. But to count as hyperbolic it has to be larger in size than ε₂ in both, and no such range is 0.05 eV wide. Within that stretch it comes nearest at 1.20 eV, where ε is 4.3 + 29i across c and −7.4 + 22i along c."]}, "run_times": {"this_property": ["r²SCAN single point with independent-particle optics (10 atoms, 294 k-points, 147-point k-mesh for the optics, 128 bands, k·p interpolation between the k-points): 78 s on 4 vCPUs (AMD EPYC)."]}}